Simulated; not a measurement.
{"formula": "InGaSiF6", "space_group": "P3m1", "property": "Raman spectrum", "method": {"name": "harmonic modes at Γ, from force constants, Born charges and Raman tensors by perturbation theory in r²SCAN, with Placzek's formula for a powder's areas at 532 nm and 300 K, off resonance", "program": "The DFT code, with our own scripts for the modes, their symmetries and their areas", "known_error": "In our tests on 40 insulators, half of 110 measured Raman lines were met within 1.4%, and nine in ten within 7%; the line of largest area was the one that is measured strongest in 8 of 10 crystals (whose spectra we took from memory), and no efficiency was set against a measured one."}, "notes": ["Strongest means of largest area. Widths aren't calculated, and a narrow line may stand taller.", "Only a few kinds of bond are examined in naming a mode's motion, so it may also stretch others.", "Stability away from Γ wasn't calculated.", "The remaining notes are on the crystal's structure and ground state.", "The gap of a halide in r²SCAN is typically 25 to 35% too narrow, by our tests."], "caution": "Some of these results are doubtful; see the notes after them.", "structure": {"cell": {"a": 5.654, "c": 5.002}, "sites": [["In", "1a", 0, 0, 0], ["Ga", "1b", "1/3", "2/3", 0.4534], ["Si", "1c", "2/3", "1/3", 0.5932], ["F", "3d", 0.5236, 0.4764, 0.7876], ["F", "3d", 0.8091, 0.1909, 0.401]], "relaxed_in": "r²SCAN", "starting_structure": "a calculated one from the Alexandria database"}, "values": {"lines_allowed_by_symmetry": 14, "strongest_line_cm-1": 54, "strongest_line_percent_of_area": 38, "strongest_line_efficiency_1e-9_per_cm_per_sr": 50, "total_efficiency_1e-9_per_cm_per_sr": 130, "lines": [{"frequency_cm-1": 43, "symmetry": "E", "area_percent_of_strongest": null, "kinetic_energy_and_motion": "F 52%, In 41%"}, {"frequency_cm-1": 54, "symmetry": "E", "area_percent_of_strongest": 100, "kinetic_energy_and_motion": "F 83%; turns SiF₆ groups"}, {"frequency_cm-1": 55, "symmetry": "A1", "area_percent_of_strongest": 7, "kinetic_energy_and_motion": "In 56%, F 37%"}, {"frequency_cm-1": 64, "symmetry": "E", "area_percent_of_strongest": 16, "kinetic_energy_and_motion": "Ga 72%, F 17%"}, {"frequency_cm-1": 78, "symmetry": "A1", "area_percent_of_strongest": 64, "kinetic_energy_and_motion": "Ga 78%"}, {"frequency_cm-1": 247, "symmetry": "E", "area_percent_of_strongest": "<1", "kinetic_energy_and_motion": "F 100%; bends SiF₆ groups"}, {"frequency_cm-1": 368, "symmetry": "E", "area_percent_of_strongest": 8, "kinetic_energy_and_motion": "F 100%; bends SiF₆ groups"}, {"frequency_cm-1": 379, "symmetry": "A1", "area_percent_of_strongest": 2, "kinetic_energy_and_motion": "F 99%; bends SiF₆ groups"}, {"frequency_cm-1": 449, "symmetry": "A1", "area_percent_of_strongest": 1, "kinetic_energy_and_motion": "F 82%, Si 17%; bends SiF₆ groups"}, {"frequency_cm-1": 453, "symmetry": "E", "area_percent_of_strongest": 1, "kinetic_energy_and_motion": "F 99%; stretches Si–F antisymmetrically"}, {"frequency_cm-1": 460, "symmetry": "E", "area_percent_of_strongest": 1, "kinetic_energy_and_motion": "F 77%, Si 22%; bends SiF₆ groups"}, {"frequency_cm-1": 639, "symmetry": "A1", "area_percent_of_strongest": 55, "kinetic_energy_and_motion": "F 99%; stretches Si–F symmetrically"}, {"frequency_cm-1": 686, "symmetry": "A1", "area_percent_of_strongest": "<1", "kinetic_energy_and_motion": "Si 60%, F 39%; stretches Si–F antisymmetrically"}, {"frequency_cm-1": 699, "symmetry": "E", "area_percent_of_strongest": 6, "kinetic_energy_and_motion": "Si 62%, F 38%; stretches Si–F antisymmetrically"}], "optical_modes_by_where_symmetry_allows_them": {"Raman and infrared": "6A1 + 8E", "neither Raman nor infrared": "2A2"}, "mean_electronic_permittivity": 2.86}, "ground_state": {"method": "r²SCAN", "program": "dft", "energy_above_hull_meV_per_atom": 71, "magnetic_order": "none"}, "notes_on_the_results": {"notes": ["Its lines under 50 cm⁻¹ aren't counted among the strongest, in the shares or in the efficiencies. They lie close to the laser's own line, and their areas go nearly as the inverse square of an unsure frequency. As calculated, and in percent of the strongest line above 50 cm⁻¹, the area is 33 at 43 cm⁻¹.", "For the three strongest lines above 50 cm⁻¹, the sites with at least 15% of the kinetic energy are: F2 (53%) and F1 (29%) in the E line at 54 cm⁻¹; Ga (78%) in the A1 line at 78 cm⁻¹; F1 (54%) and F2 (45%) in the A1 line at 639 cm⁻¹. An element's sites are numbered in the structure's order.", "The polar mode at 43 cm⁻¹ is so soft that a small error in the forces would move it far.", "Polar modes are given at their transverse frequencies, with only the Raman area that is scattered within about 15 cm⁻¹ of those. Their longitudinal and oblique waves scatter at other frequencies, up to 775 cm⁻¹, and are left out of the lines, the total and the shares."]}, "run_times": {"this_property": ["r²SCAN DFPT Γ-point phonons, permittivity and Born charges with their ground state (9 atoms, 80 k-points, further k-points of its own for the field's response): 14 s on 16 vCPUs (AMD EPYC).", "r²SCAN DFPT Raman tensors and χ⁽²⁾ with their ground state (9 atoms, 3×3×3 k-mesh, 4×4×4 k-mesh for the density and further k-points of its own for the field's response): 60 s on 16 vCPUs (Intel Xeon).", "Together these used 20 vCPU-minutes."]}}